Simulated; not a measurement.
{"formula": "V5RhIr4", "space_group": "P4/mmm", "property": "a calculation that gave no result", "of": {"calculation": "the spins' linear response", "settings": {"transition": "Curie", "functional": "r2SCAN"}}, "method": {"name": "the spins' linear response, for the crystal as relaxed in r²SCAN", "program": "dft"}, "notes": ["The remaining notes are on the crystal's structure and ground state.", "r²SCAN can give a metal moments that are too large, or that the real one lacks, and can choose the wrong order."], "caution": "The crystal's structure or ground state is in some doubt; see the notes after the results.", "structure": {"cell": {"a": 2.75, "c": 18.088}, "sites": [["V", "1a", 0, 0, 0], ["V", "2g", 0, 0, 0.2004], ["V", "2g", 0, 0, 0.4], ["Rh", "1d", 0.5, 0.5, 0.5], ["Ir", "2h", 0.5, 0.5, 0.0995], ["Ir", "2h", 0.5, 0.5, 0.3017]], "relaxed_in": "r²SCAN", "starting_structure": "a calculated one from the Alexandria database"}, "ground_state": {"method": "r²SCAN", "program": "dft", "energy_above_hull_meV_per_atom": 49, "magnetic_order": "ferromagnetic", "kind_of_order_is_decided_in_this_method": false}, "notes_on_the_results": {"notes": ["The calculation in r²SCAN gave no ordering temperature. The response couldn't be completed, as happens where a moment dies on the finer mesh or the state is unstable, so there are no values.", "The remaining notes are on the crystal's structure and ground state.", "The magnetic order is undecided, since the lowest states are too close to rank with confidence."]}, "run_times": {"this_calculation": ["r²SCAN single point (10 atoms, 98 k-points, spin-polarised, light settings): 26 s on 4 vCPUs (Intel Xeon).", "r²SCAN single point with exchange couplings, stopped by an error (10 atoms, 648 k-points, spin-polarised): 5.1 min on 16 vCPUs (Intel Xeon).", "Together these used 84 vCPU-minutes."]}}